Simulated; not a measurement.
{"formula": "Na5Pr4Ge4O16F", "space_group": "I-4", "property": "phonon spectrum", "method": {"name": "harmonic phonons by finite displacements in r²SCAN", "program": "Our DFT code for the forces and phonopy 4.13 for the interpolation, with our own scripts for the force constants and sums", "known_error": "In our tests of r²SCAN on insulators without moments, the highest optical frequency at Γ, without any longitudinal shift, was typically 1.3% from the measured one (91 crystals) and the entropy at 298 K 1.2% (62), with nine in ten within about 6 and 4%, but one soft polar mode was 30% too low."}, "notes": ["The force constants are from frozen waves at 4 distinct wavevectors, on a superlattice that is at least 11 Å across.", "The LO–TO splitting is from Born charges and ε∞ found by perturbation theory in our DFT code with r²SCAN.", "The optical frequencies at Γ are without the shift of the longitudinal modes.", "The sums over the modes are given whether or not the crystal survives to each temperature, and leave out anharmonicity and thermal expansion.", "The sums also lack the part of the 4f electrons that are held in the core.", "An instability between the calculated wavevectors could be missed, as could a weak one to a uniform strain.", "The Debye temperature is that of a Debye spectrum with the same mean frequency, and can lie far from the usual one, which rests on the sound waves.", "The dispersion's lines are in the reciprocal axes of the conventional cell, and run from Γ up to the wave that doubles the primitive cell. A point with * is interpolated, which is least sure for the lowest branches, and can make a real mode imaginary. At ζ = 0 the longitudinal modes have their shift for that direction.", "Wavevectors q are in the reciprocal axes of the conventional cell. After ≡ comes the shortest equivalent one.", "Our tests of these vibrations against measurement had no crystal with a partly filled 4f shell in the core.", "The remaining notes are on the crystal's structure and ground state.", "Pr is calculated as trivalent, with its 4f electrons held in the core, so their moment and levels are left out. Its PAW file is pslibrary's, regenerated with an added f projector that was set by agreement with VASP.", "Pr's filled 4f level can really lie above the anions' bands, and narrow the gap greatly.", "The gap in r²SCAN is usually too narrow, unless a real 4f level lies inside it."], "values": {"has_imaginary_modes": false, "highest_frequency_cm-1": 835, "optical_frequencies_at_gamma_cm-1": [47, 78, 78, 92, 101, 105, 105, 108, 109, 124, 128, 128, 132, 137, 137, 137, 140, 140, 145, 150, 152, 162, 164, 165, 169, 169, 172, 174, 174, 180, 180, 186, 187, 187, 190, 194, 206, 206, 209, 212, 216, 238, 242, 244, 244, 263, 264, 264, 274, 274, 282, 319, 326, 329, 330, 330, 345, 345, 350, 358, 364, 364, 364, 389, 397, 409, 409, 413, 469, 481, 481, 678, 689, 693, 693, 733, 735, 735, 737, 746, 746, 746, 756, 795, 795, 796, 806], "highest_longitudinal_frequency_at_gamma_cm-1": 835, "frequencies_at_zone_boundary_cm-1": {"q = (1/2, 1/2, 0)": [41, 43, 54, 67, 70, 74, 88, 91, 105, 105, 108, 115, 118, 124, 125, 127, 135, 135, 138, 141, 144, 144, 147, 148, 155, 160, 163, 169, 172, 174, 177, 179, 180, 183, 186, 192, 192, 201, 201, 204, 205, 212, 216, 229, 234, 243, 246, 257, 260, 265, 266, 269, 273, 287, 316, 319, 329, 333, 335, 340, 348, 349, 362, 362, 378, 382, 395, 399, 411, 412, 461, 467, 482, 491, 681, 682, 699, 707, 729, 738, 739, 740, 744, 745, 759, 760, 795, 799, 810, 811], "q = (1/2, 0, 1/2)": [51, 67, 70, 78, 83, 91, 93, 99, 104, 107, 110, 112, 118, 120, 123, 129, 131, 134, 137, 139, 141, 144, 148, 152, 155, 157, 163, 169, 171, 175, 178, 183, 186, 188, 196, 198, 201, 204, 210, 218, 221, 223, 229, 235, 241, 244, 245, 250, 261, 263, 270, 274, 276, 281, 317, 319, 322, 330, 333, 339, 349, 355, 358, 362, 367, 388, 409, 413, 416, 421, 445, 451, 452, 457, 683, 685, 687, 689, 727, 727, 728, 748, 764, 774, 774, 778, 787, 794, 799, 827], "q = (0, 0, 1) ≡ (1, 0, 0)": [52, 62, 62, 62, 68, 72, 84, 84, 103, 117, 118, 118, 120, 122, 122, 128, 128, 129, 131, 142, 142, 143, 143, 155, 155, 155, 160, 167, 171, 171, 173, 180, 180, 181, 188, 188, 191, 194, 209, 209, 216, 226, 226, 226, 227, 237, 249, 249, 258, 258, 264, 278, 283, 283, 312, 325, 325, 333, 336, 336, 350, 356, 360, 360, 368, 377, 397, 397, 410, 415, 468, 468, 480, 488, 685, 685, 688, 701, 734, 734, 739, 742, 744, 744, 758, 761, 796, 806, 806, 810]}, "dispersion_cm-1": {"(ζ, 0, 0)": {"ζ = 0": [0, 0, 0, 47, 78, 79, 92, 101, 105, 106, 108, 109, 124, 128, 129, 132, 137, 137, 140, 140, 145, 149, 150, 152, 162, 164, 165, 169, 170, 172, 175, 177, 180, 183, 186, 187, 190, 194, 195, 206, 209, 212, 216, 217, 238, 242, 244, 252, 263, 264, 265, 274, 282, 285, 319, 326, 329, 330, 332, 345, 345, 350, 358, 364, 364, 389, 397, 400, 409, 413, 458, 469, 481, 491, 678, 689, 693, 714, 733, 735, 737, 739, 746, 746, 756, 761, 795, 796, 806, 816], "ζ = 1/2*": [34, 38, 55, 67, 71, 75, 77, 94, 103, 107, 112, 116, 118, 126, 126, 128, 133, 135, 137, 141, 143, 145, 149, 151, 156, 159, 161, 169, 170, 173, 176, 180, 182, 184, 188, 189, 191, 195, 201, 206, 207, 217, 220, 226, 232, 241, 248, 251, 260, 264, 267, 270, 279, 286, 315, 324, 327, 332, 335, 340, 346, 354, 359, 363, 368, 385, 394, 401, 411, 413, 462, 469, 481, 490, 680, 687, 693, 708, 733, 735, 739, 740, 743, 747, 758, 760, 795, 800, 806, 814], "ζ = 1": [52, 62, 62, 62, 68, 72, 84, 84, 103, 117, 118, 118, 120, 122, 122, 128, 128, 129, 131, 142, 142, 143, 143, 155, 155, 155, 160, 167, 171, 171, 173, 180, 180, 181, 188, 188, 191, 194, 209, 209, 216, 226, 226, 226, 227, 237, 249, 249, 258, 258, 264, 278, 283, 283, 312, 325, 325, 333, 336, 336, 350, 356, 360, 360, 368, 377, 397, 397, 410, 415, 468, 468, 480, 488, 685, 685, 688, 701, 734, 734, 739, 742, 744, 744, 758, 761, 796, 806, 806, 810]}, "(ζ, ζ, 0)": {"ζ = 0": [0, 0, 0, 47, 78, 79, 92, 101, 105, 106, 108, 109, 124, 128, 129, 132, 137, 137, 140, 140, 145, 149, 150, 152, 162, 164, 165, 169, 170, 172, 175, 177, 180, 183, 186, 187, 190, 194, 195, 206, 209, 212, 216, 217, 238, 242, 244, 252, 263, 264, 265, 274, 282, 285, 319, 326, 329, 330, 332, 345, 345, 350, 358, 364, 364, 389, 397, 400, 409, 413, 458, 469, 481, 491, 678, 689, 693, 714, 733, 735, 737, 739, 746, 746, 756, 761, 795, 796, 806, 816], "ζ = 1/4*": [25, 28, 49, 51, 75, 76, 81, 97, 106, 107, 109, 115, 120, 125, 126, 130, 134, 138, 139, 143, 143, 147, 148, 151, 156, 161, 163, 169, 172, 173, 176, 179, 182, 183, 187, 189, 191, 193, 200, 203, 208, 213, 216, 224, 234, 242, 246, 254, 262, 265, 266, 270, 278, 287, 318, 322, 328, 333, 334, 341, 346, 351, 359, 363, 370, 390, 392, 401, 411, 412, 459, 468, 482, 491, 679, 686, 696, 711, 731, 737, 738, 739, 745, 746, 757, 761, 795, 798, 807, 815], "ζ = 1/2": [41, 43, 54, 67, 70, 74, 88, 91, 105, 105, 108, 115, 118, 124, 125, 127, 135, 135, 138, 141, 144, 144, 147, 148, 155, 160, 163, 169, 172, 174, 177, 179, 180, 183, 186, 192, 192, 201, 201, 204, 205, 212, 216, 229, 234, 243, 246, 257, 260, 265, 266, 269, 273, 287, 316, 319, 329, 333, 335, 340, 348, 349, 362, 362, 378, 382, 395, 399, 411, 412, 461, 467, 482, 491, 681, 682, 699, 707, 729, 738, 739, 740, 744, 745, 759, 760, 795, 799, 810, 811]}, "(0, 0, ζ)": {"ζ = 0": [0, 0, 0, 54, 78, 78, 92, 101, 105, 105, 108, 117, 124, 128, 128, 132, 137, 137, 137, 140, 140, 145, 151, 152, 162, 164, 165, 169, 169, 172, 175, 175, 180, 180, 187, 187, 187, 190, 206, 206, 209, 212, 216, 225, 238, 244, 244, 263, 264, 264, 274, 274, 280, 282, 326, 328, 329, 330, 330, 345, 345, 350, 364, 364, 364, 374, 397, 409, 409, 413, 426, 474, 481, 481, 678, 689, 693, 693, 733, 735, 735, 737, 746, 746, 756, 795, 795, 796, 804, 835], "ζ = 1/2*": [56, 75, 75, 76, 85, 86, 86, 99, 100, 105, 105, 113, 121, 124, 124, 127, 132, 132, 133, 141, 141, 144, 145, 154, 154, 154, 167, 169, 173, 177, 177, 186, 186, 187, 189, 205, 205, 207, 211, 219, 219, 219, 223, 236, 242, 242, 244, 252, 261, 261, 272, 272, 276, 282, 319, 319, 319, 329, 338, 344, 344, 349, 364, 364, 365, 387, 409, 413, 413, 422, 444, 452, 452, 457, 683, 686, 686, 690, 727, 727, 728, 748, 764, 774, 774, 778, 789, 795, 795, 830], "ζ = 1": [52, 62, 62, 62, 68, 72, 84, 84, 103, 117, 118, 118, 120, 122, 122, 128, 128, 129, 131, 142, 142, 143, 143, 155, 155, 155, 160, 167, 171, 171, 173, 180, 180, 181, 188, 188, 191, 194, 209, 209, 216, 226, 226, 226, 227, 237, 249, 249, 258, 258, 264, 278, 283, 283, 312, 325, 325, 333, 336, 336, 350, 356, 360, 360, 368, 377, 397, 397, 410, 415, 468, 468, 480, 488, 685, 685, 688, 701, 734, 734, 739, 742, 744, 744, 758, 761, 796, 806, 806, 810]}}, "density_of_states": {"bin_width_cm-1": 50, "percent_of_modes": [1, 8, 16, 16, 11, 8, 8, 6, 5, 4, 0, 0, 0, 4, 5, 6, 2]}, "mean_frequency_cm-1": 318, "mean_frequency_by_element_cm-1": {"Na": 153, "Pr": 149, "Ge": 302, "O": 421, "F": 238}, "debye_temperature_of_the_mean_frequency_K": 610, "widest_gap_cm-1": 187, "branch_groups": [{"branches": 54, "range_cm-1": [0, 287], "kinetic_energy_percent": {"O": 32, "Na": 27, "Pr": 22, "Ge": 14}}, {"branches": 20, "range_cm-1": [312, 491], "kinetic_energy_percent": {"O": 85, "Ge": 11}}, {"branches": 4, "range_cm-1": [678, 714], "kinetic_energy_percent": {"O": 83, "Ge": 16}}, {"branches": 12, "range_cm-1": [726, 835], "kinetic_energy_percent": {"O": 88, "Ge": 12}}], "zero_point_energy_meV_per_atom": 59.2, "vibrational_free_energy_meV_per_atom": {"50 K": 59, "100 K": 57, "200 K": 45, "298 K": 25, "600 K": -74, "1000 K": -262}, "vibrational_entropy_J_per_K_mol_atoms": {"50 K": 1.8, "100 K": 6.6, "200 K": 16.0, "298 K": 23.4, "600 K": 38.7, "1000 K": 50.9}, "isochoric_heat_capacity_J_per_K_mol_atoms": {"50 K": 4.0, "100 K": 10.2, "200 K": 16.8, "298 K": 19.9, "600 K": 23.3, "1000 K": 24.3}, "isochoric_specific_heat_at_298_K_J_per_g_K": 0.481, "mean_on_site_force_constant_N_per_m": {"Na": 36, "Pr": 235, "Ge": 602, "O": 217, "F": 70}, "rms_displacement_along_one_axis_at_298_K_Å": {"Na": 0.141, "Pr": 0.074, "Ge": 0.074, "O": 0.102, "F": 0.116}, "rms_displacement_along_one_axis_at_0_K_Å": {"Na": 0.073, "Pr": 0.032, "Ge": 0.036, "O": 0.061, "F": 0.066}, "rms_displacement_by_axis_at_298_K_Å": {"Na": {"c": 0.168, "perpendicular to c": 0.125}, "Pr": {"c": 0.078, "perpendicular to c": 0.072}, "Ge": {"c": 0.068, "perpendicular to c": 0.077}, "O": {"c": 0.102, "perpendicular to c": 0.102}, "F": {"c": 0.144, "perpendicular to c": 0.099}}}, "structure": {"cell": {"a": 12.128, "c": 5.711}, "sites": [["Na", "2a", 0, 0, 0], ["Na", "8g", 0.0868, 0.3953, 0.4741], ["Pr", "8g", 0.116, 0.8177, 0.4743], ["Ge", "8g", 0.1018, 0.248, 0.9895], ["O", "8g", 0.0351, 0.2195, 0.7236], ["O", "8g", 0.0458, 0.1723, 0.2205], ["O", "8g", 0.1061, 0.3902, 0.0445], ["O", "8g", 0.2039, 0.7618, 0.0748], ["F", "2b", 0, 0, 0.5]], "relaxed_in": "r²SCAN", "starting_structure": "a calculated one from the Materials Project"}, "ground_state": {"method": "r²SCAN", "program": "our DFT code", "energy_above_hull_meV_per_atom": 3, "magnetic_order_without_4f_moments": "none"}, "notes_on_the_results": {"notes": ["The zone's boundary is listed only where a wave doubles the cell. The softest mode there has 48% of its kinetic energy on Pr, 23% on O and 22% on Ge, and moves the atoms mostly perpendicular to c."]}, "run_times": {"this_property": ["Our DFT code, r²SCAN single point (30 atoms, 24 k-points): 38 s on 4 vCPUs (Intel Xeon).", "Our DFT code, r²SCAN single point, 205 runs: from 6 s (30 atoms, 24 k-points) to 42 s (60 atoms, 12 k-points) on 16 vCPUs, summing to 52 min.", "Our DFT code, r²SCAN DFPT permittivity and Born charges with their ground state (30 atoms, 24 k-points, 24-point k-mesh for the field's response in a reduced basis): 3.0 min on 16 vCPUs (AMD EPYC).", "phonopy, phonon spectrum and thermal properties from given force constants (30 atoms): 16 s on 4 vCPUs (AMD EPYC).", "phonopy, phonon density of states from given force constants (30 atoms): 7 s on 4 vCPUs (AMD EPYC).", "phonopy, phonon dispersion from given force constants (30 atoms): 3 s on 4 vCPUs (AMD EPYC).", "Together these used 15 vCPU-hours."]}}